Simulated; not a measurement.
{"formula": "CaB2C6", "space_group": "Fmm2", "property": "relaxed structure and formation energy", "method": {"name": "r²SCAN", "program": "dft", "known_error": "On alloys and other crystals with few anions or none in our tests, it missed measured formation enthalpies by 0.05 eV per atom and volumes by 1.5% on average. Its competing phases and elements may have used any of our builds. Put on one zero, their energies agreed within 0.13 meV per atom in nine of ten, but about one magnetic run in fifty ended in another state."}, "notes": ["A learned potential took the relaxation's first steps, and DFT finished it. No distortion of lower symmetry was looked for, except any that an order of spins or orbitals brings, so the crystal may be unstable against one.", "The hull is built from a list of measured and predicted phases of these elements, in the same method. Most of those were relaxed by a learned potential and then loosely by DFT, which in a few left the potential's cell as it was.", "A label such as C1 counts that element's sites, in the structure's order.", "The formation energy is relative to fcc Ca, α-rhombohedral B and graphite.", "Our list of phases has no other structure of this formula, so none was compared.", "The relaxed crystal is itself among the listed phases, one from the Materials Project."], "values": {"formation_energy_eV_per_atom": -0.208, "energy_above_hull_meV_per_atom": 42, "cohesive_energy_eV_per_atom": 6.89, "band_gap_eV": 0.74, "gap_is_direct": true, "least_direct_gap_eV": 0.74, "density_g_per_cm3": 2.17, "volume_Å3_per_atom": 11.4, "magnetic_order": "none", "dimensions_of_bonding": 3, "is_polar": true, "nearest_neighbours_Å": {"C–C": 1.45, "B–C": 1.51, "Ca–C": 2.65}, "neighbours": {"Ca": "10 C (6 at 2.65 and 4 at 2.67 Å)", "B": "3 C (2 at 1.51 and 1 at 1.54 Å)", "C1": "3 C (1 at 1.45 and 2 at 1.48 Å) and 2 Ca at 2.67 Å", "C2": "1 C at 1.45 Å, 2 B at 1.51 Å and 2 Ca at 2.65 Å", "C3": "2 C at 1.48 Å, 1 B at 1.54 Å and 1 Ca at 2.65 Å"}, "shortest_distances_of_other_pairs_Å": {"Ca–B": 2.72}, "lowest_mixture_of_other_formulas": [{"formula": "CaB2C4", "space_group": "Amm2", "share_of_atoms": 0.778, "formation_energy_eV_per_atom": -0.321, "structure_is_from": "our own calculations"}, {"formula": "C", "share_of_atoms": 0.222}], "energy_above_that_mixture_meV_per_atom": 42}, "structure": {"cell": {"a": 5.145, "b": 8.849, "c": 9.01}, "sites": [["Ca", "4a", 0, 0, 0], ["B", "8c", 0, 0.2422, 0.336], ["C", "8b", 0.25, 0.25, 0.0841], ["C", "8b", 0.25, 0.25, 0.4234], ["C", "8c", 0, 0.2483, 0.1648]], "relaxed_in": "r²SCAN", "before_relaxation": {"source": "a calculated one from the Materials Project", "space_group": "Fmm2", "cell": {"a": 5.167, "b": 8.924, "c": 9.048}, "sites": [["Ca", "4a", 0, 0, 0], ["B", "8c", 0, 0.2431, 0.3328], ["C", "8b", 0.25, 0.25, 0.0812], ["C", "8b", 0.25, 0.25, 0.4203], ["C", "8c", 0, 0.2487, 0.1618]]}}, "notes_on_the_results": {"notes": ["Through its 10 C, Ca shares edges with 4 Ca and 2 B, and corners with 6 B. Through its 3 C, B shares an edge with 1 Ca, and corners with 3 Ca and 2 B (B–C–B 117°).", "No moments survive from a start with parallel spins.", "The band gap is direct, at a point near k = (0.33, 0, 1). Here k is in the reciprocal axes of the conventional cell.", "At its size, the gap in r²SCAN is typically 20 to 40% too narrow, by our tests, and can be under half the real one."]}, "run_times": {"relaxation_and_ground_state": ["r²SCAN single point, 2 runs (9 atoms): 7 s (105 k-points, spin-polarised) and 7 s (360 k-points) on 4 vCPUs (Intel Xeon 6975P-C).", "r²SCAN relaxation (9 atoms, 6×6×6 k-mesh, 7 steps): 8 s on 4 vCPUs (AMD EPYC 9R45).", "r²SCAN single point with band energies, 3 runs (9 atoms, 6×6×6 k-mesh): from 5 s (bands at 25 k-points) to 27 s (bands at 189 k-points) on 4 vCPUs (Intel Xeon), summing to 52 s.", "Together these used 4.9 vCPU-minutes."]}}